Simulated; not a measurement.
{"formula": "Tl3Ce3NpSe8", "space_group": "R-3m", "property": "effective masses", "method": {"name": "r²SCAN+rVV10 without spin–orbit coupling or phonons, as the bare bands' conductivity masses, averaged over each edge's carriers at 300 K", "program": "The DFT code and BoltzTraP2 26.3.1"}, "notes": ["A carrier's mass is the harmonic mean over directions.", "The distance to the next band is the least at one k-point, among the states within 0.1 eV of the edge.", "A density-of-states mass is that of one band with both spins which would hold as many carriers.", "The moments are held in their order, which a real crystal may have lost at 300 K. Another order, even of nearly the same energy, can halve or double a heavy mass.", "Values are capped at 50 mₑ. A heavier mass is only rough, and the interpolation's noise can make it far too light.", "In reality an actinide's 5f bands are much changed by spin–orbit coupling and by correlation, which are left out, so the figures for any edge that is made of them are only a rough guide.", "Coordinates of k are in the reciprocal axes of the conventional cell.", "The remaining notes are on the crystal's structure and ground state.", "r²SCAN leaves the 4f electron of trivalent Ce at the Fermi level, which can make an insulator a metal. A partly filled 4f shell has several states in r²SCAN, and a calculation can end in one that is up to 0.1 eV per atom above the lowest.", "A partly filled 5f shell has several states in r²SCAN, and a calculation can end in one that is up to 0.1 eV per atom above the lowest, with another gap and another ranking of the magnetic orders.", "The ground state's moments on neptunium are the spins alone, without the orbital moments that spin–orbit coupling brings. The real moments on neptunium, and their order, may be quite different, or they may vanish.", "r²SCAN puts the filled 5f levels of neptunium too high and the empty ones too low, so the real gap may be much wider than r²SCAN's.", "r²SCAN+rVV10 can choose the wrong magnetic order, or give one to a crystal that really has none."], "caution": "Some of these results are doubtful; see the notes after them.", "values": {"electron_mass_mₑ": 7.0, "electron_masses_by_direction_mₑ": {"in the ab plane": 4.7, "along c": "over 50"}, "electron_density_of_states_mass_mₑ": 7.8, "effective_density_of_conduction_states_at_300_K_per_cm3": 5.4e+20, "conduction_bottom_at": "zone-boundary point k = (0.5, 0, 0.5)", "distance_to_the_next_conduction_band_of_its_spin_eV": 0.01, "distance_to_the_conduction_bottom_of_the_other_spin_eV": 0.85, "hole_mass_mₑ": "over 50", "hole_masses_by_direction_mₑ": {"in the ab plane": "over 50", "along c": "over 50"}, "hole_density_of_states_mass_mₑ": 22, "effective_density_of_valence_states_at_300_K_per_cm3": 2.5e+21, "valence_top_at": "zone-boundary point k = (0, 0.5, 1)", "distance_to_the_next_valence_band_of_its_spin_eV": 0.0, "distance_to_the_valence_top_of_the_other_spin_eV": 0.69}, "structure": {"cell": {"a": 8.588, "c": 22.879}, "sites": [["Tl", "9d", 0.5, 0, 0.5], ["Ce", "9e", 0.5, 0, 0], ["Np", "3a", 0, 0, 0], ["Se", "6c", 0, 0, 0.2625], ["Se", "18h", 0.1599, 0.8401, 0.0686]], "relaxed_in": "r²SCAN+rVV10", "starting_structure": "a calculated one from the Alexandria database"}, "ground_state": {"method": "r²SCAN+rVV10", "program": "dft", "energy_above_hull_meV_per_atom": 32, "magnetic_order": "ferromagnetic"}, "notes_on_the_results": {"notes": ["Electrons, whose edge lies at the zone-boundary point k = (0.5, 0, 0.5): 4.74 mₑ in the ab plane and 140 along c, with a harmonic mean of 6.99. Their density-of-states mass, that of one band with both spins which would hold as many carriers as all their valleys do, is 7.78 mₑ. At the edge's own wavevector, the next band of its spin lies 0.14 eV higher. Among the states within 0.1 eV of the edge, that vertical distance falls to about 0.01 eV. The other spin's edge lies about 0.85 eV higher.", "The valence band comes within 0.02 eV of its top at the zone-boundary point k = (0.5, 0, 0.5) too.", "Holes, whose edge lies at the zone-boundary point k = (0, 0.5, 1): 93 mₑ in the ab plane and 620 along c, with a harmonic mean of 130. Their band comes within 0.02 eV of that edge at the zone-boundary point k = (0.5, 0, 0.5), where the gap counts as direct. Their density-of-states mass, that of one band with both spins which would hold as many carriers as all their valleys do, is 21.6 mₑ. At the edge's own wavevector, the next band of its spin lies 0.05 eV lower. Among the states within 0.1 eV of the edge, that vertical distance falls to zero. The other spin's edge lies about 0.69 eV lower.", "HSE06 puts the valence top at zone-boundary point k = (0, 0, 1.5), so the holes' masses may differ from these.", "The gap of these bands, 0.16 eV, is well under HSE06's, 1.39, so their edges may be other states than the real ones, or have other shapes.", "The conduction band may be cerium's 4f, which r²SCAN misplaces."], "on_the_method": {"known_error": "We have no test on magnets or on bands as narrow as its electrons' and holes', whose masses depend strongly on the functional, and whose real carriers often hop as small polarons."}}, "run_times": {"this_property": ["r²SCAN+rVV10 single point with band energies, 5 runs (15 atoms, 108 k-points, spin-polarised): from 2.5 min (bands at 19 k-points) to 8.2 min (bands at 320 k-points) on 16 vCPUs (Intel Xeon), summing to 23 min.", "BoltzTraP2, band interpolation and Boltzmann transport (15 atoms, 7 bands, 172 irreducible k-points): 4 s on 4 vCPUs (Intel Xeon).", "Together these used 6.1 vCPU-hours."]}}